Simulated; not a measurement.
{"formula": "Zn7P10", "space_group": "Fdd2", "property": "Seebeck coefficient against doping and temperature", "of": {"carriers": "holes"}, "method": {"name": "Boltzmann equation at a constant relaxation time, on r²SCAN's bands with spin–orbit coupling", "program": "The DFT code and BoltzTraP2 26.3.1", "known_error": "In our only tests with gaps over 1 eV in r²SCAN, on three oxides and TiCoSb, whose gaps reach 2.2 eV, it fell short of all 14 measured coefficients, typically by a third. Our checks add no k-points between the lines that a note describes, so a value can occasionally be off by several times what they show, above all where many bands cross near an edge, as in a supercell."}, "notes": ["Each mass is that of one parabolic band with as many holes and the same conductivity or Seebeck coefficient.", "The values without an axis are for grains of all orientations side by side.", "While one sign of carrier conducts, the coefficient depends on how the relaxation time changes with energy, and not on its length. The second set of values has scattering in proportion to the density of states, which in doped crystals missed measurements by more, nearly always falling short, and sometimes had the wrong sign.", "The highest power factor is sought among the dopings of 10¹⁷ to 10²¹ per cm³ that give the coefficient the carriers' own sign, and leave the Fermi level within 0.5 eV of the gap.", "Doping only moves the Fermi level in the static crystal's bands, which is crude at 10²¹ per cm³. Phonon drag and polarons are left out, and whether the crystal can be so doped or so heated isn't calculated.", "The remaining notes are on the crystal's structure and ground state.", "The gap in r²SCAN is typically 20 to 30% too narrow, by our tests."], "structure": {"cell": {"a": 21.507, "b": 26.074, "c": 4.36}, "sites": [["Zn", "8a", 0, 0, 0], ["Zn", "16b", 0.0002, 0.2019, 0.4709], ["Zn", "16b", 0.1117, 0.2896, 0.6666], ["Zn", "16b", 0.1204, 0.4226, 0.2698], ["P", "16b", 0.036, 0.1376, 0.821], ["P", "16b", 0.0416, 0.0611, 0.6375], ["P", "16b", 0.0439, 0.4402, 0.8615], ["P", "16b", 0.0497, 0.3696, 0.5967], ["P", "16b", 0.0798, 0.2482, 0.2149]], "relaxed_in": "r²SCAN", "starting_structure": "a calculated one from the Materials Cloud three-dimensional crystals database, as copied in the data set Massive Atomic Diversity"}, "values": {"net_doping_per_cm3": [1e+18, 1e+19, 1e+20, 1e+21], "seebeck_coefficient_microvolt_per_K": {"300 K": [568, 372, 194, 72], "600 K": [687, 489, 296, 127], "900 K": [744, 546, 349, 164]}, "seebeck_coefficient_with_scattering_by_density_of_states_microvolt_per_K": {"300 K": [481, 284, 104, 26], "600 K": [598, 400, 208, 62], "900 K": [666, 468, 273, 102]}, "seebeck_coefficient_by_axis_microvolt_per_K": {"a": {"300 K": [570, 374, 196, 72], "600 K": [686, 488, 295, 123], "900 K": [739, 541, 344, 157]}, "b": {"300 K": [561, 364, 180, null], "600 K": [661, 463, 269, null], "900 K": [728, 530, null, null]}, "c": {"300 K": [569, 373, 204, 102], "600 K": [711, 514, 321, 148], "900 K": [763, 565, 368, 178]}}, "conductivity_over_relaxation_time_1e18_per_ohm_m_s": {"300 K": [0.025, 0.25, 2.2, 13], "600 K": [0.016, 0.16, 1.5, 11], "900 K": [0.012, 0.12, 1.1, 9.5]}, "conductivity_over_relaxation_time_by_axis_1e18_per_ohm_m_s": {"a": {"300 K": [0.039, 0.39, 3.5, 21], "600 K": [0.025, 0.25, 2.4, 18], "900 K": [0.018, 0.18, 1.8, 15]}, "b": {"300 K": [0.02, 0.19, 1.7, 7.5], "600 K": [0.01, 0.1, 0.98, null], "900 K": [0.007, 0.069, null, null]}, "c": {"300 K": [0.017, 0.17, 1.5, 12], "600 K": [0.012, 0.12, 1.2, 10], "900 K": [0.01, 0.1, 0.99, 8.9]}}, "undoped_seebeck_coefficient_microvolt_per_K": {"900 K": -460}, "undoped_seebeck_coefficient_with_scattering_by_density_of_states_microvolt_per_K": {"900 K": -743}, "undoped_seebeck_coefficient_by_axis_microvolt_per_K": {"a": {"900 K": 151}, "b": {"900 K": -586}, "c": {"900 K": -726}}, "undoped_conductivity_over_relaxation_time_1e18_per_ohm_m_s": {"900 K": 0.00029}, "undoped_conductivity_over_relaxation_time_by_axis_1e18_per_ohm_m_s": {"a": {"900 K": 0.00023}, "b": {"900 K": 0.00021}, "c": {"900 K": 0.00042}}, "undoped_carriers_of_each_sign_per_cm3": {"900 K": 7000000000000000.0}, "fermi_level_below_the_valence_band_top_eV": {"300 K": [-0.1, -0.04, 0.02, 0.13], "600 K": [-0.29, -0.17, -0.05, 0.1], "900 K": [-0.5, -0.32, -0.14, 0.07]}, "conductivity_mass_in_electron_masses": {"300 K": [1.1, 1.1, 1.3, 2.1], "600 K": [1.8, 1.8, 1.9, 2.5], "900 K": [2.4, 2.4, 2.5, 3.0]}, "seebeck_mass_in_electron_masses": {"300 K": [1.8, 1.8, 2.0, 2.5], "600 K": [2.2, 2.2, 2.3, 2.4], "900 K": [2.3, 2.3, 2.3, 2.3]}, "highest_power_factor_over_relaxation_time_1e10_W_per_m_K2_s": {"300 K": 9.4, "600 K": 20, "900 K": 26}, "doping_at_that_power_factor_per_cm3": {"300 K": 3e+20, "600 K": 6e+20, "900 K": 8e+20}, "seebeck_coefficient_at_that_power_factor_microvolt_per_K": {"300 K": 132, "600 K": 165, "900 K": 178}, "gap_of_these_bands_eV": 1.68}, "ground_state": {"method": "r²SCAN", "program": "dft", "energy_above_hull_meV_per_atom": 71, "magnetic_order": "none"}, "notes_on_the_results": {"notes": ["The bands have a gap of 1.68 eV, against a gap of 1.68 eV without spin–orbit coupling.", "The sums count the calculated bands' states within 1.2 eV of the band edges, with BoltzTraP2's limit on the Fermi function's argument (fd._FD_XMAX) set to 60. For the second set, our script finds the mean squared velocity at each energy in bins of 0.005 meV, on up to eight randomly shifted k-meshes.", "BoltzTraP2 interpolated the bands from 279 k-points that symmetry leaves distinct, and misses further points near the edges by about 2 meV. The crystal's lattice planes lie up to 13.0 Å apart, so each k-point near a band edge was put on a line of 12 across the zone, at right angles to those planes. As a check, the sums were repeated with lines of half as many, and with a Fourier series that is smoother from one line to the next, each time with other random shifts. That changes the given tables of Seebeck coefficients and conductivities by 5% or less, with a coefficient's size taken as at least 86 μV/K and at most 500. Any that it changes by over 5%, or doesn't give, is null, as is an axis's coefficient wherever its conductivity is. So is any mass or power factor that rests on one, or itself changes by over 10%, or whose best doping isn't settled.", "The undoped values hang on the gap, and the coefficient above all on the assumption that electrons and holes have the same relaxation time. At 900 K they hold only for a perfect crystal, since a real one's defects can outnumber so few carriers. At 300 and 600 K so few carriers cross the gap that they aren't given."]}, "run_times": {"this_property": ["r²SCAN+SOC single point with band energies, 3 runs (34 atoms, 24 k-points): from 1.9 min (bands at 43 k-points) to 4.3 min (bands at 90 k-points) on 16 vCPUs (Intel Xeon), summing to 8.4 min.", "r²SCAN+SOC single point with band energies, 2 runs (34 atoms, 24 k-points, bands at 84 k-points): 7.0 to 11 min each on 16 vCPUs (Intel Xeon).", "BoltzTraP2, band interpolation and Boltzmann transport, 3 runs (34 atoms, 50 bands): from 25 s to 29 s (both of those: 279 irreducible k-points) on 4 vCPUs (Intel Xeon), summing to 80 s.", "Together these used 7.2 vCPU-hours."]}}